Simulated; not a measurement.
{"material": "amorphous Be₂La₂O₅ on Si₃Ge", "family": "amorphous insulators on silicon, germanium and other cubic channels", "design": {"channel": "Si3Ge", "host": "La", "guest": "Be", "share": 0.5, "nitrogen": 0}, "what": "one cell of amorphous Be₂La₂O₅", "formula": "Be24La24O60", "method": "Quenched from the melt with the learned potential PET-MAD, which also gave the vibrations, and relaxed with its cell in r²SCAN (our DFT code). The gap with vibrations is from one snapshot, so its difference from the gap at rest is noisy. A gap is at Γ. It passes over one filled level for every 20 anions, and up to as many empty ones that are spread over fewer than ten atoms. The optical permittivity is from r²SCAN in VASP.", "check_against_measurements": {"summary": "This method failed its check, against internal photoemission from one group on 12 channels and photoemission from seven groups on silicon. Between channels, a change in the insulator's conduction edge over the channel's valence edge was 0.68 eV off (root mean square), where 0.5 was allowed and predicting no change gives 0.70. A change of insulator was 0.69 eV off for electrons, against 0.64, and 0.87 for holes, against 0.92. Without silica, both were about twice as far off as predicting no change. Against internal photoemission, the conduction edges of insulators other than silica lay 0.5 eV too low on silicon, on average, and 0.5 eV too high on germanium. Barriers for holes were 0.7 eV too high on average, and Al₂O₃'s and HfO₂'s on silicon 0.9 to 2.3 eV too high. Nine of the alloy channels weren't compared, SiGe among them. The channel's gap, which the barrier for electrons subtracts, is unchecked, as are the density, the permittivity and the bonds.", "properties": {}}, "caveats": ["By our own rule, a cell is partly crystallised if its cations' strongest Bragg peak is over half a perfect crystal's. Glassy ones have 0.15 to 0.4 of it, and some lie between.", "The hybrid's gaps of these glasses can miss those of real films by about 2 eV either way. Silica's is 9.9 eV against a measured 8.9 (Afanas'ev and Stesmans, 2000)."], "quench_ps": 14.7, "partly_crystallised": false, "density_g_cm3": 5.322, "optical_permittivity_zz": 3.813, "gap_ev": {"r2scan": 4.375, "hse06": 5.461, "dielectric_dependent_pbe0": 6.331, "dielectric_dependent_pbe0_with_vibrations": 6.001}, "cations": {"Be": {"anions_around": 3.542, "median_bond_angstrom": 1.613}, "La": {"anions_around": 7.292, "median_bond_angstrom": 2.497}}, "largest_force_left_ev_angstrom": 0.044, "structure_from_learned_potential": {"lattice_angstrom": [[11.195, 0.0, 0.0], [0.0, 11.195, 0.0], [0.0, 0.0, 11.195]], "sites_fractional": [["Be", 0.5605, 0.2863, 0.7301], ["O", 0.438, 0.5018, 0.9445], ["O", 0.5609, 0.9008, 0.6782], ["Be", 0.0329, 0.184, 0.2873], ["La", 0.1182, 0.6615, 0.5415], ["O", 0.2366, 0.692, 0.8957], ["O", 0.9113, 0.3691, 0.8349], ["La", 0.6265, 0.633, 0.3345], ["O", 0.648, 0.7958, 0.466], ["O", 0.1616, 0.4644, 0.8048], ["O", 0.0814, 0.073, 0.5938], ["O", 0.4484, 0.7495, 0.8261], ["O", 0.2719, 0.0663, 0.072], ["O", 0.259, 0.7737, 0.6788], ["La", 0.4353, 0.7685, 0.5564], ["Be", 0.4074, 0.9073, 0.3461], ["La", 0.8974, 0.0792, 0.4887], ["O", 0.6636, 0.9304, 0.0699], ["Be", 0.3643, 0.2793, 0.615], ["Be", 0.6029, 0.3735, 0.3391], ["O", 0.7048, 0.0254, 0.407], ["Be", 0.5157, 0.4708, 0.565], ["Be", 0.7673, 0.3879, 0.1612], ["La", 0.3409, 0.5519, 0.7485], ["La", 0.8951, 0.6388, 0.1252], ["La", 0.6605, 0.5541, 0.824], ["O", 0.5296, 0.4518, 0.4268], ["La", 0.2182, 0.0732, 0.4451], ["O", 0.2734, 0.9334, 0.8649], ["O", 0.9964, 0.1177, 0.8301], ["O", 0.5149, 0.1181, 0.0807], ["O", 0.771, 0.1695, 0.8553], ["Be", 0.7701, 0.3232, 0.6106], ["Be", 0.5619, 0.8175, 0.7893], ["O", 0.7305, 0.2822, 0.0832], ["La", 0.9379, 0.2497, 0.0091], ["O", 0.3957, 0.9552, 0.4811], ["O", 0.4176, 0.7715, 0.3293], ["O", 0.9969, 0.803, 0.2487], ["La", 0.9513, 0.4162, 0.3678], ["Be", 0.8709, 0.1139, 0.7569], ["O", 0.5393, 0.2632, 0.8753], ["Be", 0.6761, 0.824, 0.1526], ["Be", 0.7082, 0.8898, 0.3868], ["La", 0.0872, 0.9287, 0.7476], ["La", 0.5246, 0.1191, 0.463], ["O", 0.9923, 0.7537, 0.6879], ["Be", 0.4039, 0.04, 0.138], ["O", 0.1546, 0.8371, 0.4233], ["O", 0.8976, 0.4307, 0.1581], ["La", 0.2292, 0.4619, 0.0198], ["Be", 0.5486, 0.9916, 0.0117], ["Be", 0.2964, 0.9281, 0.0088], ["O", 0.7926, 0.411, 0.5121], ["Be", 0.3053, 0.7955, 0.8161], ["O", 0.1116, 0.2643, 0.3809], ["O", 0.5819, 0.2446, 0.3051], ["O", 0.2789, 0.2244, 0.7046], ["O", 0.0133, 0.8276, 0.9495], ["O", 0.3523, 0.2437, 0.4829], ["O", 0.339, 0.5604, 0.1797], ["O", 0.5417, 0.5881, 0.6348], ["O", 0.8804, 0.0527, 0.0685], ["O", 0.8907, 0.2081, 0.3118], ["O", 0.5572, 0.1483, 0.6742], ["O", 0.8081, 0.5872, 0.6839], ["O", 0.192, 0.2594, 0.957], ["O", 0.0848, 0.1883, 0.1557], ["O", 0.402, 0.0204, 0.2739], ["La", 0.5163, 0.3284, 0.0885], ["La", 0.7217, 0.1025, 0.2018], ["O", 0.2211, 0.8264, 0.0796], ["La", 0.4399, 0.7009, 0.0438], ["La", 0.0785, 0.2866, 0.7156], ["La", 0.2114, 0.709, 0.2568], ["O", 0.3006, 0.5571, 0.5372], ["O", 0.1233, 0.54, 0.3487], ["La", 0.9855, 0.5884, 0.8204], ["La", 0.8093, 0.927, 0.917], ["O", 0.3092, 0.3045, 0.155], ["O", 0.4644, 0.3689, 0.6537], ["O", 0.6913, 0.3528, 0.7216], ["O", 0.6657, 0.4457, 0.2354], ["O", 0.0441, 0.0274, 0.3316], ["O", 0.822, 0.5926, 0.9431], ["O", 0.8591, 0.2221, 0.651], ["Be", 0.572, 0.0242, 0.7316], ["Be", 0.8748, 0.7772, 0.3318], ["O", 0.9992, 0.4869, 0.5901], ["O", 0.6313, 0.6974, 0.131], ["La", 0.0641, 0.9723, 0.1209], ["O", 0.8427, 0.6369, 0.3395], ["Be", 0.031, 0.8818, 0.3704], ["O", 0.4329, 0.9167, 0.0438], ["Be", 0.8024, 0.2936, 0.7895], ["Be", 0.2152, 0.2057, 0.0952], ["La", 0.2913, 0.4081, 0.3582], ["Be", 0.6339, 0.1606, 0.8757], ["O", 0.7556, 0.8441, 0.2636], ["O", 0.5841, 0.0278, 0.8729], ["O", 0.0895, 0.6201, 0.0586], ["O", 0.9053, 0.8596, 0.4473], ["Be", 0.1404, 0.7409, 0.9896], ["La", 0.7849, 0.7908, 0.6252], ["O", 0.6866, 0.7718, 0.8243], ["La", 0.3496, 0.1413, 0.8752], ["Be", 0.8626, 0.501, 0.5948], ["O", 0.8472, 0.9816, 0.7077]]}, "structure_after_r2scan": {"lattice_angstrom": [[11.252, 0.207, -0.269], [0.207, 10.967, -0.075], [-0.269, -0.075, 11.414]], "sites_fractional": [["Be", 0.5575, 0.2949, 0.7278], ["O", 0.428, 0.494, 0.9558], ["O", 0.492, 0.9202, 0.6842], ["Be", 0.0402, 0.1783, 0.2877], ["La", 0.1232, 0.6468, 0.5468], ["O", 0.2402, 0.6902, 0.9026], ["O", 0.9031, 0.3816, 0.8474], ["La", 0.6256, 0.6342, 0.3453], ["O", 0.6381, 0.8176, 0.4646], ["O", 0.1629, 0.4666, 0.8056], ["O", 0.0745, 0.0776, 0.6094], ["O", 0.454, 0.74, 0.8384], ["O", 0.2858, 0.059, 0.0881], ["O", 0.2624, 0.7627, 0.6876], ["La", 0.4135, 0.7756, 0.5463], ["Be", 0.4353, 0.8995, 0.3255], ["La", 0.901, 0.0942, 0.4854], ["O", 0.6686, 0.9154, 0.0592], ["Be", 0.3673, 0.2757, 0.6186], ["Be", 0.5928, 0.3748, 0.3411], ["O", 0.7169, 0.0366, 0.4091], ["Be", 0.4683, 0.4916, 0.5521], ["Be", 0.7624, 0.3851, 0.1716], ["La", 0.3438, 0.5475, 0.7612], ["La", 0.8914, 0.6418, 0.1302], ["La", 0.6584, 0.5773, 0.7988], ["O", 0.5162, 0.4564, 0.4224], ["La", 0.2156, 0.0838, 0.4765], ["O", 0.2693, 0.9311, 0.873], ["O", 0.9941, 0.1185, 0.8407], ["O", 0.5202, 0.1171, 0.0636], ["O", 0.77, 0.1768, 0.8572], ["Be", 0.7625, 0.3245, 0.6143], ["Be", 0.5389, 0.8264, 0.7786], ["O", 0.7248, 0.28, 0.0902], ["La", 0.9239, 0.2446, 0.0162], ["O", 0.3879, 0.9633, 0.4395], ["O", 0.4221, 0.7603, 0.3162], ["O", 0.9968, 0.8034, 0.2518], ["La", 0.9503, 0.417, 0.3696], ["Be", 0.8674, 0.1124, 0.7653], ["O", 0.5373, 0.2668, 0.8691], ["Be", 0.6706, 0.8212, 0.1563], ["Be", 0.6983, 0.9012, 0.3818], ["La", 0.0829, 0.9266, 0.7586], ["La", 0.5285, 0.1165, 0.4547], ["O", 0.9983, 0.7466, 0.6871], ["Be", 0.4328, 0.0289, 0.1319], ["O", 0.162, 0.82, 0.4333], ["O", 0.8879, 0.4349, 0.159], ["La", 0.2237, 0.4564, 0.0212], ["Be", 0.5565, 0.9838, 0.9974], ["Be", 0.2997, 0.9279, 0.0157], ["O", 0.7934, 0.4022, 0.5131], ["Be", 0.3075, 0.7915, 0.8241], ["O", 0.115, 0.2612, 0.3822], ["O", 0.5676, 0.2454, 0.3015], ["O", 0.2811, 0.2131, 0.6983], ["O", 0.0252, 0.8319, 0.9461], ["O", 0.3562, 0.2413, 0.4861], ["O", 0.3346, 0.5507, 0.181], ["O", 0.5309, 0.6035, 0.6242], ["O", 0.8779, 0.0412, 0.0694], ["O", 0.8966, 0.2074, 0.3051], ["O", 0.5582, 0.1559, 0.6661], ["O", 0.811, 0.5895, 0.6758], ["O", 0.1964, 0.2481, 0.9537], ["O", 0.0881, 0.1852, 0.1545], ["O", 0.4984, 0.9897, 0.2526], ["La", 0.5151, 0.3313, 0.086], ["La", 0.714, 0.0916, 0.1987], ["O", 0.2306, 0.8226, 0.0859], ["La", 0.4361, 0.6939, 0.0539], ["La", 0.0771, 0.2798, 0.7366], ["La", 0.2124, 0.703, 0.261], ["O", 0.3209, 0.5478, 0.5323], ["O", 0.1239, 0.5365, 0.3507], ["La", 0.9852, 0.5947, 0.8268], ["La", 0.8084, 0.8991, 0.9134], ["O", 0.3088, 0.2985, 0.1544], ["O", 0.4539, 0.379, 0.6565], ["O", 0.6864, 0.3624, 0.7205], ["O", 0.6673, 0.4422, 0.25], ["O", 0.0593, 0.0264, 0.3373], ["O", 0.8199, 0.6611, 0.9374], ["O", 0.8554, 0.2236, 0.6624], ["Be", 0.5554, 0.0327, 0.7273], ["Be", 0.8779, 0.7845, 0.336], ["O", 0.001, 0.4783, 0.5875], ["O", 0.6303, 0.6904, 0.1439], ["La", 0.0656, 0.97, 0.1247], ["O", 0.8464, 0.6435, 0.3511], ["Be", 0.041, 0.8818, 0.3754], ["O", 0.4412, 0.9131, 0.0306], ["Be", 0.7991, 0.301, 0.792], ["Be", 0.221, 0.1963, 0.097], ["La", 0.2943, 0.396, 0.3489], ["Be", 0.6355, 0.1636, 0.8735], ["O", 0.7524, 0.851, 0.2667], ["O", 0.5885, 0.0278, 0.8649], ["O", 0.0835, 0.621, 0.0535], ["O", 0.9187, 0.8683, 0.4479], ["Be", 0.1442, 0.7421, 0.9915], ["La", 0.7982, 0.7964, 0.6101], ["O", 0.6728, 0.7896, 0.7771], ["La", 0.3555, 0.1326, 0.877], ["Be", 0.8656, 0.4943, 0.5929], ["O", 0.8501, 0.9764, 0.7163]]}, "run_times": ["r²SCAN and HSE06 on the channel's crystal in our DFT code (8 atoms): 120 s on 16 vCPUs (Intel Xeon).", "melt, quench and vibrations of the glass with PET-MAD, 6 runs (108 atoms): 2,300 to 4,019 s each on 4 vCPUs (AMD EPYC).", "r²SCAN relaxation of the glass in our DFT code, 6 runs (108 atoms): 173 to 615 s each on 16 vCPUs (AMD EPYC, Intel Xeon).", "levels of the glass in our DFT code, once with HSE06 and twice with dielectric-dependent PBE0, 6 runs (108 atoms): 226 to 389 s each on 16 vCPUs (AMD EPYC, Intel Xeon).", "melt and quench of the insulator on the channel with PET-MAD, 10 runs (230 atoms): 471 to 2,095 s each on 16 vCPUs (AMD EPYC, Intel Xeon).", "r²SCAN relaxation of the stack in our DFT code, 10 runs (230 atoms): 203 to 580 s each on 16 vCPUs (Intel Xeon)."]}